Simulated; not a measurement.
{"formula": "CuMnTeS", "space_group": "R3m", "property": "altermagnetism and spin splitting", "method": {"name": "r²SCAN", "program": "dft", "known_error": "Its classing of a given order agreed with a second analysis for all 137 antiferromagnets in our tests, so it is as sure as the calculated order and structure."}, "notes": ["The values leave out spin–orbit coupling.", "The remaining notes are on the crystal's structure and ground state.", "A non-collinear magnetic order, of which none was calculated, may be lower.", "Without a U, r²SCAN can turn an insulating sulfide or selenide with moments into a metal, as r²SCAN did GaV₄S₈ in our tests, though most such metals had no gap in HSE06 either.", "r²SCAN can give a metal moments that are too large, or that the real one lacks, and can choose the wrong order."], "caution": "The crystal's structure or ground state is in some doubt; see the notes after the results.", "structure": {"cell": {"a": 3.969, "c": 20.346}, "sites": [["Cu", "3a", 0, 0, 0], ["Mn", "3a", 0, 0, 0.4779], ["Te", "3a", 0, 0, 0.6132], ["S", "3a", 0, 0, 0.1112]], "relaxed_in": "r²SCAN", "starting_structure": "a calculated one from the Alexandria database"}, "values": {"is_altermagnet": false, "largest_spin_moment_within_a_sphere_μB": 4.09}, "ground_state": {"method": "r²SCAN", "program": "dft", "energy_above_hull_meV_per_atom": 77, "magnetic_order": "antiferromagnetic"}, "notes_on_the_results": {"notes": ["In the calculated order, spins are opposed in 2/3 of the Mn–Mn pairs at 3.97 Å. The real crystal's pattern can be another.", "It isn't an altermagnet, since a translation takes one spin's atoms to the other's, which makes the two spins' bands the same at every k-point. None of the orders that were searched is one.", "The remaining notes are on the crystal's structure and ground state.", "In its magnetic order, a distortion strains the crystal by up to 1.5% and shifts atoms by up to 0.01 Å, which is averaged out in the structure that is given."]}}